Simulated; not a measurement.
{"material": "amorphous Ga₀.₉Ti₀.₁O₁.₅₅ on InAlAs₂", "family": "amorphous insulators on silicon, germanium and other cubic channels", "design": {"channel": "InAlAs2", "host": "Ga", "guest": "Ti", "share": 0.1, "nitrogen": 0}, "what": "one cell of amorphous Ga₀.₉Ti₀.₁O₁.₅₅", "formula": "Ga42Ti5O73", "method": "Quenched from the melt with the learned potential PET-MAD, which also gave the vibrations, and relaxed with its cell in r²SCAN (our DFT code). The gap with vibrations is from one snapshot, so its difference from the gap at rest is noisy. A gap is at Γ. It passes over one filled level for every 20 anions, and up to as many empty ones that are spread over fewer than ten atoms. The optical permittivity is from r²SCAN in VASP.", "check_against_measurements": {"summary": "This method failed its check, against internal photoemission from one group on 12 channels and photoemission from seven groups on silicon. Between channels, a change in the insulator's conduction edge over the channel's valence edge was 0.68 eV off (root mean square), where 0.5 was allowed and predicting no change gives 0.70. A change of insulator was 0.69 eV off for electrons, against 0.64, and 0.87 for holes, against 0.92. Without silica, both were about twice as far off as predicting no change. Against internal photoemission, the conduction edges of insulators other than silica lay 0.5 eV too low on silicon, on average, and 0.5 eV too high on germanium. Barriers for holes were 0.7 eV too high on average, and Al₂O₃'s and HfO₂'s on silicon 0.9 to 2.3 eV too high. Nine of the alloy channels weren't compared, SiGe among them. The channel's gap, which the barrier for electrons subtracts, is unchecked, as are the density, the permittivity and the bonds.", "properties": {}}, "caveats": ["By our own rule, a cell is partly crystallised if its cations' strongest Bragg peak is over half a perfect crystal's. Glassy ones have 0.15 to 0.4 of it, and some lie between.", "The hybrid's gaps of these glasses can miss those of real films by about 2 eV either way. Silica's is 9.9 eV against a measured 8.9 (Afanas'ev and Stesmans, 2000)."], "quench_ps": 15.0, "partly_crystallised": false, "density_g_cm3": 4.756, "optical_permittivity_zz": 3.554, "gap_ev": {"r2scan": 2.854, "hse06": 4.009, "dielectric_dependent_pbe0": 5.066, "dielectric_dependent_pbe0_with_vibrations": 4.69}, "cations": {"Ga": {"anions_around": 4.452, "median_bond_angstrom": 1.88}, "Ti": {"anions_around": 5.4, "median_bond_angstrom": 1.918}}, "largest_force_left_ev_angstrom": 0.033, "structure_from_learned_potential": {"lattice_angstrom": [[11.51, 0.0, 0.0], [0.0, 11.51, 0.0], [0.0, 0.0, 11.51]], "sites_fractional": [["O", 0.197, 0.7822, 0.9338], ["Ga", 0.4041, 0.7327, 0.4571], ["O", 0.1644, 0.9476, 0.3204], ["O", 0.7294, 0.8927, 0.4606], ["Ga", 0.4775, 0.9608, 0.9349], ["O", 0.6999, 0.1945, 0.0674], ["Ga", 0.3012, 0.3645, 0.5349], ["O", 0.1999, 0.4241, 0.425], ["O", 0.5859, 0.4198, 0.4693], ["Ga", 0.0767, 0.4747, 0.1379], ["O", 0.4668, 0.5417, 0.2372], ["O", 0.9888, 0.8849, 0.0185], ["O", 0.5048, 0.9658, 0.7232], ["Ti", 0.8682, 0.8607, 0.1282], ["O", 0.9047, 0.805, 0.7682], ["O", 0.9107, 0.8428, 0.2768], ["O", 0.1399, 0.4007, 0.01], ["O", 0.971, 0.2323, 0.7158], ["Ga", 0.6742, 0.0499, 0.4608], ["Ga", 0.2456, 0.4437, 0.9038], ["O", 0.9486, 0.2314, 0.9819], ["O", 0.5873, 0.079, 0.8975], ["O", 0.2946, 0.6994, 0.3387], ["O", 0.7445, 0.298, 0.8168], ["O", 0.0224, 0.2489, 0.443], ["Ga", 0.87, 0.5886, 0.9988], ["Ga", 0.5976, 0.6342, 0.1835], ["O", 0.4243, 0.8729, 0.3341], ["Ga", 0.3329, 0.4905, 0.1634], ["Ga", 0.3221, 0.5912, 0.6823], ["O", 0.3497, 0.5261, 0.0017], ["Ga", 0.2265, 0.0608, 0.215], ["O", 0.0082, 0.6036, 0.9254], ["Ga", 0.881, 0.9267, 0.4063], ["Ga", 0.0047, 0.1456, 0.8493], ["O", 0.437, 0.6601, 0.7727], ["O", 0.0538, 0.3234, 0.1978], ["Ga", 0.4715, 0.5913, 0.9182], ["O", 0.3021, 0.3422, 0.2026], ["Ga", 0.6724, 0.7559, 0.4014], ["O", 0.8523, 0.0841, 0.4258], ["O", 0.7852, 0.4454, 0.9762], ["O", 0.6301, 0.0502, 0.2929], ["Ga", 0.7983, 0.2825, 0.9749], ["O", 0.7185, 0.5286, 0.6757], ["Ga", 0.5623, 0.4305, 0.3116], ["O", 0.6712, 0.7613, 0.674], ["Ga", 0.6808, 0.7546, 0.9596], ["O", 0.5705, 0.6492, 0.0274], ["Ga", 0.7123, 0.4659, 0.8278], ["Ga", 0.0674, 0.2162, 0.5909], ["O", 0.4467, 0.822, 0.5825], ["O", 0.3419, 0.3242, 0.845], ["O", 0.0567, 0.6411, 0.4473], ["O", 0.8659, 0.0645, 0.8379], ["Ga", 0.2778, 0.8391, 0.2725], ["Ga", 0.9134, 0.5667, 0.4747], ["O", 0.9039, 0.4377, 0.3866], ["O", 0.5464, 0.8189, 0.8839], ["O", 0.4039, 0.2825, 0.4457], ["O", 0.2925, 0.6293, 0.5342], ["O", 0.6762, 0.2129, 0.4313], ["Ga", 0.0397, 0.7406, 0.5815], ["Ga", 0.8328, 0.4452, 0.2434], ["O", 0.7193, 0.0971, 0.641], ["O", 0.5121, 0.0744, 0.5118], ["O", 0.0856, 0.0588, 0.5961], ["Ga", 0.5055, 0.9705, 0.234], ["Ti", 0.1885, 0.9265, 0.9848], ["O", 0.0853, 0.9831, 0.8381], ["Ga", 0.6487, 0.5496, 0.5347], ["Ga", 0.1339, 0.3016, 0.3326], ["Ga", 0.383, 0.2327, 0.2863], ["O", 0.2069, 0.2833, 0.6366], ["O", 0.7674, 0.6317, 0.4522], ["O", 0.6331, 0.7697, 0.2504], ["O", 0.5527, 0.9534, 0.0803], ["O", 0.7946, 0.7135, 0.0772], ["O", 0.7614, 0.8952, 0.9442], ["O", 0.9282, 0.5267, 0.1453], ["Ga", 0.2608, 0.2021, 0.7742], ["Ga", 0.5455, 0.2477, 0.5149], ["O", 0.256, 0.9007, 0.1315], ["Ga", 0.8118, 0.2186, 0.6921], ["Ga", 0.6714, 0.195, 0.2321], ["O", 0.0018, 0.8733, 0.5009], ["O", 0.1362, 0.7769, 0.7033], ["O", 0.756, 0.6345, 0.867], ["Ti", 0.9115, 0.9168, 0.8743], ["O", 0.2249, 0.173, 0.3379], ["O", 0.3922, 0.4472, 0.6413], ["O", 0.5506, 0.6607, 0.46], ["O", 0.8246, 0.314, 0.5632], ["O", 0.3233, 0.9828, 0.9263], ["O", 0.3, 0.0657, 0.7068], ["O", 0.1478, 0.2089, 0.8817], ["O", 0.3895, 0.0867, 0.2169], ["Ga", 0.1948, 0.5842, 0.3904], ["Ga", 0.5972, 0.096, 0.74], ["Ga", 0.1311, 0.9727, 0.4699], ["Ga", 0.8058, 0.6822, 0.7177], ["O", 0.9303, 0.6281, 0.6259], ["O", 0.6859, 0.5076, 0.2377], ["O", 0.1428, 0.097, 0.0871], ["O", 0.5376, 0.2881, 0.2471], ["O", 0.7987, 0.9959, 0.1381], ["O", 0.5511, 0.461, 0.8553], ["O", 0.189, 0.554, 0.2163], ["Ga", 0.4701, 0.3662, 0.7583], ["Ga", 0.1104, 0.6865, 0.8424], ["O", 0.5287, 0.2415, 0.6809], ["O", 0.8023, 0.2876, 0.2629], ["Ga", 0.402, 0.9857, 0.5906], ["Ga", 0.1725, 0.9549, 0.7016], ["Ga", 0.6909, 0.0334, 0.0232], ["Ga", 0.0965, 0.2444, 0.0499], ["Ti", 0.8518, 0.2547, 0.4253], ["Ti", 0.5327, 0.8001, 0.72], ["O", 0.2542, 0.9154, 0.5543], ["O", 0.2095, 0.5556, 0.7926]]}, "structure_after_r2scan": {"lattice_angstrom": [[11.7, -0.073, 0.222], [-0.073, 11.297, 0.174], [0.222, 0.174, 11.459]], "sites_fractional": [["O", 0.199, 0.794, 0.9214], ["Ga", 0.4066, 0.7345, 0.4563], ["O", 0.164, 0.9283, 0.3149], ["O", 0.736, 0.8962, 0.4569], ["Ga", 0.4777, 0.9628, 0.9319], ["O", 0.699, 0.192, 0.0704], ["Ga", 0.312, 0.3646, 0.5389], ["O", 0.2144, 0.4217, 0.4297], ["O", 0.5865, 0.4173, 0.4696], ["Ga", 0.0727, 0.47, 0.1452], ["O", 0.4651, 0.5343, 0.2365], ["O", 0.9728, 0.8775, 0.0133], ["O", 0.4922, 0.9663, 0.7326], ["Ti", 0.8572, 0.8534, 0.1275], ["O", 0.8918, 0.8189, 0.7592], ["O", 0.8991, 0.8299, 0.2767], ["O", 0.1353, 0.4011, 0.0142], ["O", 0.9756, 0.2486, 0.7221], ["Ga", 0.6695, 0.0452, 0.4665], ["Ga", 0.2464, 0.4403, 0.9085], ["O", 0.9469, 0.2224, 0.9896], ["O", 0.5902, 0.0815, 0.8953], ["O", 0.307, 0.6835, 0.3323], ["O", 0.7495, 0.2942, 0.8179], ["O", 0.0306, 0.2726, 0.4494], ["Ga", 0.8687, 0.5888, 0.9931], ["Ga", 0.595, 0.6384, 0.183], ["O", 0.4175, 0.8694, 0.3399], ["Ga", 0.329, 0.4847, 0.1733], ["Ga", 0.3277, 0.5912, 0.6848], ["O", 0.3497, 0.515, 0.0091], ["Ga", 0.2283, 0.0516, 0.2167], ["O", 0.0004, 0.6109, 0.9098], ["Ga", 0.8891, 0.9305, 0.398], ["Ga", 0.0079, 0.1518, 0.8506], ["O", 0.4392, 0.653, 0.7786], ["O", 0.0584, 0.313, 0.206], ["Ga", 0.474, 0.581, 0.9241], ["O", 0.2978, 0.3294, 0.2247], ["Ga", 0.6766, 0.7612, 0.3949], ["O", 0.8738, 0.0914, 0.4043], ["O", 0.7876, 0.4442, 0.9731], ["O", 0.6231, 0.0468, 0.2975], ["Ga", 0.8011, 0.2798, 0.975], ["O", 0.7166, 0.5284, 0.6713], ["Ga", 0.5624, 0.4295, 0.3121], ["O", 0.6642, 0.7655, 0.6691], ["Ga", 0.6782, 0.7529, 0.9539], ["O", 0.5674, 0.6456, 0.0281], ["Ga", 0.7148, 0.4616, 0.825], ["Ga", 0.0713, 0.2324, 0.5959], ["O", 0.4378, 0.8201, 0.5897], ["O", 0.3443, 0.3231, 0.8477], ["O", 0.0609, 0.6438, 0.446], ["O", 0.8641, 0.0763, 0.8267], ["Ga", 0.2785, 0.8271, 0.2703], ["Ga", 0.9122, 0.5767, 0.4691], ["O", 0.8986, 0.4465, 0.3842], ["O", 0.545, 0.8182, 0.8847], ["O", 0.4071, 0.2722, 0.449], ["O", 0.2909, 0.634, 0.5394], ["O", 0.6813, 0.2077, 0.4276], ["Ga", 0.0392, 0.7525, 0.5723], ["Ga", 0.8276, 0.4533, 0.244], ["O", 0.7194, 0.0856, 0.639], ["O", 0.514, 0.0713, 0.5197], ["O", 0.0829, 0.0708, 0.5931], ["Ga", 0.5074, 0.9625, 0.2366], ["Ti", 0.1977, 0.935, 0.9853], ["O", 0.0785, 0.9918, 0.8377], ["Ga", 0.6477, 0.5503, 0.5328], ["Ga", 0.1505, 0.2978, 0.3335], ["Ga", 0.3984, 0.2249, 0.2911], ["O", 0.2123, 0.288, 0.6442], ["O", 0.7663, 0.6353, 0.4449], ["O", 0.6251, 0.7783, 0.2479], ["O", 0.5457, 0.9523, 0.08], ["O", 0.784, 0.7063, 0.075], ["O", 0.7553, 0.8989, 0.9413], ["O", 0.9293, 0.5276, 0.1395], ["Ga", 0.2618, 0.2007, 0.7806], ["Ga", 0.5514, 0.2471, 0.5144], ["O", 0.2662, 0.8891, 0.1242], ["Ga", 0.8199, 0.2004, 0.7012], ["Ga", 0.679, 0.193, 0.2379], ["O", 0.0076, 0.8887, 0.4917], ["O", 0.1264, 0.7864, 0.6975], ["O", 0.7534, 0.6362, 0.8613], ["Ti", 0.9058, 0.922, 0.8686], ["O", 0.2028, 0.144, 0.3563], ["O", 0.4015, 0.4494, 0.6406], ["O", 0.5522, 0.6643, 0.4609], ["O", 0.8282, 0.2937, 0.5638], ["O", 0.3282, 0.0026, 0.9298], ["O", 0.2926, 0.0647, 0.7085], ["O", 0.1482, 0.2137, 0.889], ["O", 0.387, 0.0818, 0.2238], ["Ga", 0.1977, 0.5818, 0.3977], ["Ga", 0.5946, 0.0928, 0.736], ["Ga", 0.1417, 0.0043, 0.4551], ["Ga", 0.7989, 0.6915, 0.71], ["O", 0.9221, 0.6429, 0.6164], ["O", 0.6837, 0.5145, 0.2395], ["O", 0.1453, 0.0894, 0.0913], ["O", 0.5436, 0.2862, 0.2464], ["O", 0.788, 0.9894, 0.1393], ["O", 0.5552, 0.4541, 0.8588], ["O", 0.1855, 0.5445, 0.2214], ["Ga", 0.4747, 0.3655, 0.7598], ["Ga", 0.1146, 0.6921, 0.8388], ["O", 0.533, 0.2419, 0.6806], ["O", 0.8057, 0.2918, 0.2578], ["Ga", 0.3945, 0.9854, 0.5962], ["Ga", 0.1605, 0.9619, 0.6928], ["Ga", 0.6849, 0.0321, 0.024], ["Ga", 0.0906, 0.2388, 0.0556], ["Ti", 0.8657, 0.2554, 0.4211], ["Ti", 0.5271, 0.7982, 0.722], ["O", 0.2518, 0.9306, 0.5445], ["O", 0.2138, 0.5584, 0.7982]]}, "run_times": ["r²SCAN and HSE06 on the channel's crystal in our DFT code (8 atoms): 322 s on 16 vCPUs (Intel Xeon).", "melt, quench and vibrations of the glass with PET-MAD, 6 runs (120 atoms): 1,070 to 3,274 s each on 4 vCPUs (AMD EPYC, Intel Xeon).", "r²SCAN relaxation of the glass in our DFT code, 6 runs (120 atoms): 166 to 704 s each on 16 vCPUs (AMD EPYC, Intel Xeon).", "levels of the glass in our DFT code, once with HSE06 and twice with dielectric-dependent PBE0, 6 runs (120 atoms): 421 to 1,448 s each on 16 vCPUs (AMD EPYC, Intel Xeon).", "melt and quench of the insulator on the channel with PET-MAD, 10 runs (263 atoms): 583 to 2,825 s each on 16 vCPUs (AMD EPYC, Intel Xeon).", "r²SCAN relaxation of the stack in our DFT code, 10 runs (263 atoms): 262 to 551 s each on 16 vCPUs (AMD EPYC, Intel Xeon)."]}